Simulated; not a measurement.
{"formula": "Cs2CdO2", "space_group": "C2/m", "property": "spin–orbit splittings at the band edges", "method": {"name": "r²SCAN with spin–orbit coupling", "program": "dft", "known_error": "In our tests on 11 semiconductors with no atom heavier than tellurium, r²SCAN's split-off energies were typically 5% under the measured ones (in Carrier and Wei, arXiv:cond-mat/0403409), while its gaps are usually too narrow, and its spin splittings have had only one test against measurement (Sakano et al., arXiv:1205.3005)."}, "notes": ["The bands, and so the gap, were made self-consistent with spin–orbit coupling, with no atom moved.", "The crystal has an inversion, which with time reversal keeps every level twofold, so no band's spins are split.", "Coordinates of k are in the reciprocal axes of the conventional cell.", "The remaining notes are on the crystal's structure and ground state.", "The gap of an oxide of Zn, Cd, In or tetravalent Sn in r²SCAN+rVV10 is often half the real one."], "structure": {"cell": {"a": 12.721, "b": 6.159, "c": 7.754, "beta": 120.31}, "sites": [["Cs", "4i", 0.0178, 0, 0.2565], ["Cs", "4i", 0.328, 0, 0.8966], ["Cd", "4i", 0.3582, 0, 0.3882], ["O", "4i", 0.1941, 0, 0.1364], ["O", "4i", 0.4881, 0, 0.6866]], "relaxed_in": "r²SCAN+rVV10", "starting_structure": "a calculated one from the Open Quantum Materials Database"}, "values": {"r²SCAN_gap_without_the_coupling_eV": 1.9, "r²SCAN_gap_with_the_coupling_eV": 1.9, "valence_top_at": "near k = (0.67, 0, −0.25)", "conduction_bottom_at": "Γ", "valence_spin_splitting_meV": 0, "valence_spin_splitting_coefficient_α_eV_Å": 0, "conduction_spin_splitting_meV": 0, "conduction_spin_splitting_coefficient_α_eV_Å": 0}, "ground_state": {"method": "r²SCAN+rVV10", "program": "dft", "energy_above_hull_meV_per_atom": 37, "magnetic_order": "none"}, "notes_on_the_results": {"notes": ["Without the coupling, neither edge is a threefold level that lies clear of the other bands, so no split-off energy is given.", "The remaining notes are on the crystal's structure and ground state.", "The crystal lies 37 meV per atom above another structure of this formula, one built by analogy with a form of Rb₂CdO₂, in space group Pbcn."]}, "run_times": {"this_property": ["r²SCAN single point, 2 runs (10 atoms): 9 s (36 k-points) and 19 s (144 k-points) on 4 vCPUs (AMD EPYC).", "r²SCAN single point with band energies (10 atoms, 36 k-points, bands at 80 k-points): 8 s on 16 vCPUs (AMD EPYC).", "r²SCAN single point with band energies, 2 runs (10 atoms, 36 k-points): 10 s (bands at 15 k-points) and 11 s (bands at 20 k-points) on 4 vCPUs (Intel Xeon).", "r²SCAN+SOC single point with band energies (10 atoms, 36 k-points, with a search for the band edges over many further k-points): 9 s on 16 vCPUs (AMD EPYC).", "Together these used 7.8 vCPU-minutes."]}}